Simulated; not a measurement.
{"formula": "Na3NpO4(OH)2", "space_group": "Fdd2", "property": "Seebeck coefficient against doping and temperature", "of": {"carriers": "electrons"}, "method": {"name": "Boltzmann equation at a constant relaxation time, on r²SCAN's bands with spin–orbit coupling", "program": "The DFT code and BoltzTraP2 26.3.1", "known_error": "In our only tests with gaps over 1 eV in r²SCAN, on three oxides and TiCoSb, whose gaps reach 2.2 eV, it fell short of all 14 measured coefficients, typically by a third. Our checks add no k-points between the lines that a note describes, so a value can occasionally be off by several times what they show, above all where many bands cross near an edge, as in a supercell."}, "notes": ["Each mass is that of one parabolic band with as many electrons and the same conductivity or Seebeck coefficient. Those are of the electrons alone, and count the undoped crystal's own among them.", "The values without an axis are for grains of all orientations side by side.", "While one sign of carrier conducts, the coefficient depends on how the relaxation time changes with energy, and not on its length. The second set of values has scattering in proportion to the density of states, which in doped crystals missed measurements by more, nearly always falling short, and sometimes had the wrong sign.", "Doping only moves the Fermi level in the static crystal's bands, which is crude at 10²¹ per cm³. Phonon drag and polarons are left out, and whether the crystal can be so doped or so heated isn't calculated.", "The remaining notes are on the crystal's structure and ground state.", "Where empty 5f levels set the gap, that in r²SCAN can be far narrower than a hybrid functional's, and we haven't tested it against measurement.", "With spin–orbit coupling a gap in r²SCAN is usually too narrow, so it needn't be nearer the real one than the gap without."], "caution": "Some of these results are doubtful; see the notes after them.", "structure": {"cell": {"a": 5.927, "b": 20.072, "c": 10.211}, "sites": [["Na", "8a", 0, 0, 0], ["Na", "16b", 0.0042, 0.0911, 0.3422], ["Np", "8a", 0, 0, 0.6656], ["O", "16b", 0.0579, 0.3205, 0.402], ["O", "16b", 0.1054, 0.3027, 0.7851], ["O", "16b", 0.1094, 0.3022, 0.0482], ["H", "16b", 0.0065, 0.3624, 0.3651]], "relaxed_in": "r²SCAN", "starting_structure": "a measured one from the Crystallography Open Database"}, "values": {"net_doping_per_cm3": [1e+18, 1e+19, 1e+20, 1e+21], "seebeck_coefficient_microvolt_per_K": {"300 K": [-814, -616, -417, -213], "600 K": [-802, -618, -419, -214], "900 K": [802, null, -407, -215]}, "seebeck_coefficient_with_scattering_by_density_of_states_microvolt_per_K": {"300 K": [-810, -611, -412, -208], "600 K": [-596, -614, -417, -213], "900 K": [818, 844, -265, -212]}, "seebeck_coefficient_by_axis_microvolt_per_K": {"a": {"300 K": [-810, -612, -412, -208], "600 K": [-796, -615, -416, -212], "900 K": [815, 168, -403, -213]}, "b": {"300 K": [null, null, null, null], "600 K": [null, null, null, null], "900 K": [null, null, null, null]}, "c": {"300 K": [-816, -617, -418, -214], "600 K": [-813, -618, -420, -215], "900 K": [null, -320, -416, -215]}}, "conductivity_over_relaxation_time_1e18_per_ohm_m_s": {"300 K": [3.5e-05, 0.00035, 0.0035, 0.032], "600 K": [1.7e-05, 0.00017, 0.0017, 0.016], "900 K": [0.00058, 0.0002, 0.0012, 0.011]}, "conductivity_over_relaxation_time_by_axis_1e18_per_ohm_m_s": {"a": {"300 K": [2.7e-05, 0.00027, 0.0027, 0.025], "600 K": [1.3e-05, 0.00013, 0.0013, 0.012], "900 K": [0.00055, 0.00017, 0.00087, 0.008]}, "b": {"300 K": [null, null, null, null], "600 K": [null, null, null, null], "900 K": [null, 0.00024, null, null]}, "c": {"300 K": [4.7e-05, 0.00046, 0.0046, 0.043], "600 K": [2.3e-05, 0.00023, 0.0023, 0.022], "900 K": [null, 0.00019, 0.0015, 0.014]}}, "undoped_seebeck_coefficient_microvolt_per_K": {"900 K": 787}, "undoped_seebeck_coefficient_with_scattering_by_density_of_states_microvolt_per_K": {"900 K": 773}, "undoped_seebeck_coefficient_by_axis_microvolt_per_K": {"a": {"900 K": 794}, "b": {"900 K": null}, "c": {"900 K": null}}, "undoped_conductivity_over_relaxation_time_1e18_per_ohm_m_s": {"900 K": 0.00098}, "undoped_conductivity_over_relaxation_time_by_axis_1e18_per_ohm_m_s": {"a": {"900 K": 0.00094}, "b": {"900 K": null}, "c": {"900 K": null}}, "undoped_carriers_of_each_sign_per_cm3": {"900 K": 8.8e+17}, "fermi_level_above_the_conduction_band_bottom_eV": {"300 K": [-0.23, -0.17, -0.11, -0.05], "600 K": [-0.48, -0.36, -0.24, -0.11], "900 K": [-0.69, -0.54, -0.36, -0.18]}, "conductivity_mass_in_electron_masses": {"300 K": [810, 810, 810, 880], "600 K": [1600, 1600, 1600, 1800], "900 K": [2400, 2400, 2500, 2600]}, "seebeck_mass_in_electron_masses": {"300 K": [12, 12, 12, 11], "600 K": [6.1, 6.1, 6.0, 5.4], "900 K": [4.1, null, 4.0, 3.6]}, "highest_power_factor_over_relaxation_time_1e10_W_per_m_K2_s": {"300 K": 0.15, "600 K": 0.074, "900 K": null}, "doping_at_that_power_factor_per_cm3": {"300 K": 1e+21, "600 K": 1e+21, "900 K": null}, "seebeck_coefficient_at_that_power_factor_microvolt_per_K": {"300 K": -213, "600 K": -214, "900 K": null}, "gap_of_these_bands_eV": 1.36}, "ground_state": {"method": "r²SCAN", "program": "dft", "energy_above_hull_meV_per_atom": 5, "magnetic_order": "none"}, "notes_on_the_results": {"notes": ["The undoped crystal's own electrons and holes change the coefficient by 10 μV/K or more up to 10¹⁸ per cm³ at 600 K and up to 10²⁰ at 900 K, and the second set's often at heavier doping and lower temperature too. Those values, of which some even have their sign reversed, hang on the gap, and on giving electrons and holes the same relaxation time. r²SCAN usually makes a gap too narrow. HSE06 gives these bands a gap of 3.14 eV.", "The electrons are so heavy that they may hop rather than move in bands, which the calculation assumes.", "The bands have a gap of 1.36 eV, against a gap of 1.72 eV without spin–orbit coupling. r²SCAN puts empty f bands too low and filled ones too high, so these results would be unreliable if the narrow f bands of Np lay near a band edge, which this calculation doesn't tell.", "Within 0.3 eV of their bottom, the conduction bands have minima at the zone-boundary point k = (0, 1, 1) (one valley) and at the zone-boundary point k = (0, 0, 1) (one valley, 0.01 eV higher). Here k is in the reciprocal axes of the conventional cell. Valleys with a barrier of under 15 meV between them count as one. Where two bands cross, the interpolation can make the crossing look like a valley.", "The electrons are so heavy that their band is probably the f band of Np, so these values are unreliable.", "The sums count the calculated bands' states within 1.2 eV of the band edges, with BoltzTraP2's limit on the Fermi function's argument (fd._FD_XMAX) set to 60. For the second set, our script finds the mean squared velocity at each energy in bins of 0.005 meV, on up to eight randomly shifted k-meshes.", "BoltzTraP2 interpolated the bands from 161 k-points that symmetry leaves distinct, and misses further points near the edges by about 1 meV. The crystal's lattice planes lie up to 10.0 Å apart, so each k-point near a band edge was put on a line of 12 across the zone, at right angles to those planes. As a check, the sums were repeated with lines of half as many, and with a Fourier series that is smoother from one line to the next, each time with other random shifts. That changes the given tables of Seebeck coefficients and conductivities by 5% or less, with a coefficient's size taken as at least 86 μV/K and at most 500. Any that it changes by over 5%, or doesn't give, is null, as is an axis's coefficient wherever its conductivity is. So is any mass or power factor that rests on one, or itself changes by over 10%, or whose best doping isn't settled.", "The undoped values hang on the gap, and the coefficient above all on the assumption that electrons and holes have the same relaxation time. At 300 and 600 K so few carriers cross the gap that they aren't given.", "The highest power factor is sought among the dopings of 10¹⁷ to 10²¹ per cm³ that give the coefficient the carriers' own sign, and leave the Fermi level within 0.5 eV of the gap. At 300 and 600 K it is still rising at one of those limits."]}, "run_times": {"this_property": ["r²SCAN+SOC single point with band energies, 3 runs (24 atoms, 32 k-points): from 83 s (bands at 30 k-points) to 5.0 min (bands at 124 k-points) on 16 vCPUs, summing to 8.5 min.", "BoltzTraP2, band interpolation and Boltzmann transport, 3 runs (24 atoms, 32 bands): from 25 s (161 irreducible k-points) to 27 s (88 irreducible k-points) on 4 vCPUs (AMD EPYC), summing to 79 s.", "BoltzTraP2, band interpolation and search for valleys (24 atoms, 32 bands, 43 irreducible k-points): 2 s on 4 vCPUs (Intel Xeon).", "Together these used 2.4 vCPU-hours."]}}